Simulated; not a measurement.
{"formula": "MgGa12Al7", "space_group": "R-3", "property": "orbital make-up of the electronic states", "method": {"name": "r²SCAN, with Löwdin's projections of the states", "program": "our DFT code", "known_error": "In our tests on 61 crystals, our DFT code and VASP agreed within 0.05 eV on a centre and 1 point on a share nine times in ten, but another choice of orbitals often changes a share by 10 to 60% of itself, and typically moves a centre by 0.1 eV, or by 0.3 for an early metal's d and 0.7 for a metal's p."}, "notes": ["Our DFT code projects the states on free atoms' orbitals, made orthogonal by Löwdin's method, and our own script averages over energy, so counts and shares are approximate.", "A shell's centre is the mean energy of the middle 80% of its filled states, over all its element's atoms, and its marks are the means around their 10% and 90% points. Its count includes its share of the bonds, so a formally empty shell has one too.", "Energies are from the Fermi level, and states are counted down to −17 eV. A shell may have gaps between its marks, so its centre is a mean and needn't be a level. Weight in a distant band can pull a mark far out, and the centre too.", "Densities of states are of both spins, and are converged to about 5%, except beside narrow peaks and in dips. Those at the Fermi level are averaged over about 0.1 eV, so beside a steep edge they take in its tail.", "The rest of the states lies in shells that aren't named, such as most elements' outer s, or in no orbital, as between the atoms. Most metals' empty p shells aren't projected on, so their neighbours' counts and shares take in part of that weight."], "caution": "The crystal's structure or ground state is in some doubt; see the notes after the results.", "structure": {"cell": {"a": 11.559, "c": 9.378}, "sites": [["Mg", "3a", 0, 0, 0], ["Ga", "18f", 0.0452, 0.2542, 0.4256], ["Ga", "18f", 0.0568, 0.5493, 0.6588], ["Al", "3b", 0, 0, 0.5], ["Al", "18f", 0.0075, 0.1461, 0.7477]], "relaxed_in": "r²SCAN", "starting_structure": "a calculated one from the Alexandria database"}, "values": {"filled_shells": {"Ga 4s": {"electrons_per_atom": 1.2, "centre_eV": -5.58, "lower_mark_eV": -9.9, "upper_mark_eV": -1.1}, "Ga 4p": {"electrons_per_atom": 1.9, "centre_eV": -3.97, "lower_mark_eV": -8.8, "upper_mark_eV": -0.7}, "Al 3p": {"electrons_per_atom": 2.0, "centre_eV": -4.54, "lower_mark_eV": -9.1, "upper_mark_eV": -0.9}}, "states_at_the_fermi_level_per_eV_per_atom": 0.35, "mean_states_per_eV_per_atom_in_ranges_from_the_fermi_level": {"−1.5 to 0 eV": 0.36, "−0.3 to 0 eV": 0.36, "0 to 0.3 eV": 0.36, "0 to 1.5 eV": 0.39}, "shares_at_the_fermi_level_percent": {"Ga 4p": 46, "Al 3p": 22, "Ga 4s": 18, "the rest": 14}, "states_at_the_fermi_level_per_eV_per_atom_of_its_element": {"Ga 4s": 0.1, "Ga 4p": 0.27, "Al 3p": 0.22}}, "ground_state": {"method": "r²SCAN", "program": "our DFT code", "energy_above_hull_meV_per_atom": 123, "magnetic_order": "none"}, "notes_on_the_results": {"notes": ["Within 1.5 eV of the Fermi level the density of states, per eV and atom and averaged over about 0.1 eV, is highest (0.42) at +0.80 eV. Within 1.5 eV of the Fermi level it is lowest (0.33) at the lower end of that range.", "The remaining notes are on the crystal's structure and ground state.", "Started from a learned potential's guess instead, DFT relaxes the crystal into another form, with space group R-3 and 18.31 Å³ per atom, which is 4 meV per atom lower."]}, "run_times": {"this_property": ["Our DFT code, r²SCAN single point with density of states (20 atoms, 5×5×5 k-mesh, 10×10×10 k-mesh for the density of states): 63 s on 16 vCPUs (Intel Xeon)."]}}